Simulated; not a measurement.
{"series": "The ions of MCp(chd), in the gas", "what_changes": "the central atom, M", "about": "These values are gathered from the members' own records, and the series may have further members that aren't given here. A pair of members is compared in the methods that have both. The methods disagree on it if two put it in opposite orders, each by more than any stated margin, and it's otherwise too close to tell if one is within that margin. Signs are counted likewise. A percentage is null where the mean size is within the margin. Agreement between methods doesn't show that they're right.", "quantities": [{"quantity": "the vertical ionisation energy, in eV", "methods_and_checks": ["Single points in PySCF, in a triple-zeta basis with diffuse functions (quadruple zeta for CCSD(T)), on ωB97X-D3(BJ) structures, with a shared spin–orbit shift and, unless the value is vertical, zero-point energy. A member may never have been made. The check that follows covers only the members that are marked as within it. On 24 measured vertical ionisation energies of transition metals' compounds (d⁰ and d¹⁰ halides and oxides, metallocenes and two carbonyls), ωB97M-V is off by a mean of 0.22 eV (2.3%), which passes the limit of 5% that was set beforehand, as do its trends."], "members": [{"member": "CoCp(chd)", "note": "The double hybrid lies 1.36 eV outside the other functionals' range for this value. Either side may be wrong, as where one determinant describes a species badly. In the reference determinant of B2GP-PLYP-D3(BJ), CoCp(chd)⁺ at the neutral's structure is a mixture of spins (⟨S²⟩ is 1.52, against 0.75 for a pure doublet), which makes B2GP-PLYP-D3(BJ) less sure.", "ωB97M-V": 6.67, "PBE0-D3(BJ)": 6.54, "r²SCAN-D4": 6.67, "B2GP-PLYP-D3(BJ)": 8.03}, {"member": "RhCp(chd)", "ωB97M-V": 7.2, "PBE0-D3(BJ)": 7.09, "r²SCAN-D4": 7.02, "B2GP-PLYP-D3(BJ)": 7.22}, {"member": "IrCp(chd)", "ωB97M-V": 7.24, "PBE0-D3(BJ)": 7.14, "r²SCAN-D4": 7.08, "B2GP-PLYP-D3(BJ)": 7.28}], "agreement": {"margin": 0.05, "all methods": {"on_each_member's_sign": {"agree": 3, "disagree": 0}, "on_each_pair's_order": {"agree": 0, "disagree": 2, "too_close_to_tell": 1}}, "PBE0-D3(BJ) against ωB97M-V": {"on_each_member's_sign": {"agree": 3, "disagree": 0}, "on_each_pair's_order": {"agree": 2, "disagree": 0, "too_close_to_tell": 1}, "mean_difference": -0.113, "mean_absolute_difference_as_percent_of_the_mean_size": 1.6, "mean_absolute_difference_in_changes_between_members_as_percent_of_their_mean_size": 5.3}, "r²SCAN-D4 against ωB97M-V": {"on_each_member's_sign": {"agree": 3, "disagree": 0}, "on_each_pair's_order": {"agree": 2, "disagree": 0, "too_close_to_tell": 1}, "mean_difference": -0.113, "mean_absolute_difference_as_percent_of_the_mean_size": 1.6, "mean_absolute_difference_in_changes_between_members_as_percent_of_their_mean_size": 31.6}, "B2GP-PLYP-D3(BJ) against ωB97M-V": {"on_each_member's_sign": {"agree": 3, "disagree": 0}, "on_each_pair's_order": {"agree": 0, "disagree": 2, "too_close_to_tell": 1}, "mean_difference": 0.473, "mean_absolute_difference_as_percent_of_the_mean_size": 6.7, "mean_absolute_difference_in_changes_between_members_as_percent_of_their_mean_size": 235.1}}}, {"quantity": "the adiabatic ionisation energy, in eV", "methods_and_checks": ["Single points in PySCF, in a triple-zeta basis with diffuse functions (quadruple zeta for CCSD(T)), on ωB97X-D3(BJ) structures, with a shared spin–orbit shift and, unless the value is vertical, zero-point energy. A member may never have been made. Each ion has the lowest form that any start reached. Other isomers weren't searched for, and may lie lower. The check that follows covers only the members that are marked as within it. On 23 measured adiabatic ionisation energies of transition metals' compounds (small oxides, carbonyls, Cp compounds and three monofluorides), ωB97M-V is off by a mean of 0.22 eV (2.9%), which passes the limit of 5% that was set beforehand, as do its trends."], "members": [{"member": "CoCp(chd)", "note": "The double hybrid lies 1.00 eV outside the other functionals' range for this value. Either side may be wrong, as where one determinant describes a species badly. In the reference determinant of B2GP-PLYP-D3(BJ), CoCp(chd)⁺ is a mixture of spins (⟨S²⟩ is 1.04, against 0.75 for a pure doublet), which makes B2GP-PLYP-D3(BJ) less sure.", "ωB97M-V": 6.23, "PBE0-D3(BJ)": 6.19, "r²SCAN-D4": 6.31, "B2GP-PLYP-D3(BJ)": 7.3}, {"member": "RhCp(chd)", "ωB97M-V": 6.63, "PBE0-D3(BJ)": 6.58, "r²SCAN-D4": 6.53, "B2GP-PLYP-D3(BJ)": 6.74}, {"member": "IrCp(chd)", "ωB97M-V": 6.74, "PBE0-D3(BJ)": 6.69, "r²SCAN-D4": 6.64, "B2GP-PLYP-D3(BJ)": 6.79}], "agreement": {"margin": 0.05, "all methods": {"on_each_member's_sign": {"agree": 3, "disagree": 0}, "on_each_pair's_order": {"agree": 0, "disagree": 2, "too_close_to_tell": 1}}, "PBE0-D3(BJ) against ωB97M-V": {"on_each_member's_sign": {"agree": 3, "disagree": 0}, "on_each_pair's_order": {"agree": 3, "disagree": 0}, "mean_difference": -0.0467, "mean_absolute_difference_as_percent_of_the_mean_size": 0.7, "mean_absolute_difference_in_changes_between_members_as_percent_of_their_mean_size": 2.0}, "r²SCAN-D4 against ωB97M-V": {"on_each_member's_sign": {"agree": 3, "disagree": 0}, "on_each_pair's_order": {"agree": 3, "disagree": 0}, "mean_difference": -0.04, "mean_absolute_difference_as_percent_of_the_mean_size": 1.4, "mean_absolute_difference_in_changes_between_members_as_percent_of_their_mean_size": 35.3}, "B2GP-PLYP-D3(BJ) against ωB97M-V": {"on_each_member's_sign": {"agree": 3, "disagree": 0}, "on_each_pair's_order": {"agree": 0, "disagree": 2, "too_close_to_tell": 1}, "mean_difference": 0.41, "mean_absolute_difference_as_percent_of_the_mean_size": 6.3, "mean_absolute_difference_in_changes_between_members_as_percent_of_their_mean_size": 200.0}}}, {"quantity": "the adiabatic electron affinity, in eV", "methods_and_checks": ["Single points in PySCF, in a triple-zeta basis with diffuse functions (quadruple zeta for CCSD(T)), on ωB97X-D3(BJ) structures, with a shared spin–orbit shift and, unless the value is vertical, zero-point energy. A member may never have been made. Each ion has the lowest form that any start reached. Other isomers weren't searched for, and may lie lower. The check that follows covers only the members that are marked as within it. On 36 measured adiabatic electron affinities of transition metals' compounds (mostly oxides and carbonyls, with only two halides), ωB97M-V is off by a mean of 0.20 eV (9.8%), which passes the limit of 12% that was set beforehand, as do its trends."], "members": [{"member": "CoCp(chd)", "note": "The double hybrid lies 0.94 eV outside the other functionals' range for this value. Either side may be wrong, as where one determinant describes a species badly. In ωB97M-V, CoCp(chd)⁻ is a mixture of spins (⟨S²⟩ is 0.90, against 0.75 for a pure doublet), and no energy is corrected for that.", "ωB97M-V": 0.11, "PBE0-D3(BJ)": 0.07, "r²SCAN-D4": -0.09, "B2GP-PLYP-D3(BJ)": -1.02}, {"member": "RhCp(chd)", "note": "RhCp(chd)⁻ has 1 stretched or broken Rh–C bond (3.50 Å). So this value isn't comparable with an intact ion's. In ωB97M-V the anion lies above the neutral and a free electron, so it's at best metastable.", "ωB97M-V": -0.24, "PBE0-D3(BJ)": -0.32, "r²SCAN-D4": -0.26, "B2GP-PLYP-D3(BJ)": -0.56}, {"member": "IrCp(chd)", "note": "No form of IrCp(chd)⁻ was found that holds its electron and lies less than 1 eV above IrCp(chd), in ωB97X-D3(BJ) and without zero-point energy."}], "agreement": {"margin": 0.05, "all methods": {"on_each_member's_sign": {"agree": 1, "disagree": 1}, "on_each_pair's_order": {"agree": 0, "disagree": 1}}, "PBE0-D3(BJ) against ωB97M-V": {"on_each_member's_sign": {"agree": 2, "disagree": 0}, "on_each_pair's_order": {"agree": 1, "disagree": 0}, "mean_difference": -0.06, "mean_absolute_difference_as_percent_of_the_mean_size": 34.3, "mean_absolute_difference_in_changes_between_members_as_percent_of_their_mean_size": 11.4}, "r²SCAN-D4 against ωB97M-V": {"on_each_member's_sign": {"agree": 1, "disagree": 1}, "on_each_pair's_order": {"agree": 1, "disagree": 0}, "mean_difference": -0.11, "mean_absolute_difference_as_percent_of_the_mean_size": 62.9, "mean_absolute_difference_in_changes_between_members_as_percent_of_their_mean_size": 51.4}, "B2GP-PLYP-D3(BJ) against ωB97M-V": {"on_each_member's_sign": {"agree": 1, "disagree": 1}, "on_each_pair's_order": {"agree": 0, "disagree": 1}, "mean_difference": -0.725, "mean_absolute_difference_as_percent_of_the_mean_size": 414.3, "mean_absolute_difference_in_changes_between_members_as_percent_of_their_mean_size": 231.4}}}, {"quantity": "the peak of the total cross section for ionisation by electrons, in Å²", "methods_and_checks": ["The binary-encounter-Bethe (BEB) model, on PySCF's Hartree–Fock orbitals with its threshold moved to DFT's ionisation energy, or on G₀W₀'s levels from ωB97X-D3(BJ). Both have core potentials beyond Ne. On 1 measured peak cross section of a transition metal's compound, BEB on Hartree–Fock's levels is off by 0.30 Å² (2.0%), but that is too few to judge."], "members": [{"member": "CoCp(chd)", "BEB on Hartree–Fock's levels": 27.2, "BEB on G₀W₀'s levels": 32.3}, {"member": "RhCp(chd)", "BEB on Hartree–Fock's levels": 30.1, "BEB on G₀W₀'s levels": 36.0}, {"member": "IrCp(chd)", "BEB on Hartree–Fock's levels": 31.0, "BEB on G₀W₀'s levels": 36.7}], "agreement": {"BEB on G₀W₀'s levels against BEB on Hartree–Fock's levels": {"on_each_member's_sign": {"agree": 3, "disagree": 0}, "on_each_pair's_order": {"agree": 3, "disagree": 0}, "mean_difference": 5.57, "mean_absolute_difference_as_percent_of_the_mean_size": 18.9, "mean_absolute_difference_in_changes_between_members_as_percent_of_their_mean_size": 21.1}}}, {"quantity": "the mean static electronic polarisability, in Å³", "methods_and_checks": ["ωB97M-V without its VV10 term, in PySCF, with all electrons in x2c-TZVPPall and diffuse functions. The polarisability is the electronic part alone, from the dipole in small static fields. The check that follows covers only the members that are marked as within it. On 16 measured polarisabilities (of hydrides, halides, three metallocenes and OsO4), ωB97M-V is off by a mean of 0.31 Å³ (3.6%), which passes the limit of 6% that was set beforehand, as do its trends."], "members": [{"member": "CoCp(chd)", "ωB97M-V": 21.1}, {"member": "RhCp(chd)", "ωB97M-V": 22.6}, {"member": "IrCp(chd)", "ωB97M-V": 22.4}]}]}